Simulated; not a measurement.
{"formula": "SrZrTaIr2", "space_group": "I-4m2", "property": "Mössbauer parameters", "of": {"nucleus": "193Ir"}, "method": {"name": "r²SCAN", "program": "dft", "known_error": "These runs use's own PAW data, which differ from the ground state's."}, "notes": ["Spin–orbit coupling is left out, which can move the gradients at and beside Ta and Ir. In our tests it moved some heavy elements' by next to nothing, and Bi's in Bi₂Se₃ by over half."], "structure": {"cell": {"a": 4.529, "c": 10.759}, "sites": [["Sr", "2a", 0, 0, 0], ["Zr", "2c", 0, 0.5, 0.25], ["Ta", "2d", 0, 0.5, 0.75], ["Ir", "4e", 0, 0, 0.3768]], "relaxed_in": "r²SCAN", "starting_structure": "a calculated one from the Alexandria database"}, "values": {"sites": {"Ir": {"isomer_shift_mm_per_s": 2.75, "quadrupole_splitting_mm_per_s": -3.93, "Vzz_1e21_V_per_m2": -24.7, "asymmetry": 0.43, "Vzz_axis": "along c (towards a neighbouring Ir)"}}}, "ground_state": {"method": "r²SCAN", "program": "dft", "energy_above_hull_meV_per_atom": 30, "magnetic_order": "none"}, "notes_on_the_results": {"notes": ["The parameters are for atoms at rest. Velocities are for the γ ray of 73 keV. The splitting has the sign of eQVzz, for the ground level's tabulated quadrupole moment Q of +751 mb (Stone, IAEA, INDC(NDS)-0833, 2021).", "By Löwdin's projections in the DFT code, Ir's d orbitals hold 7.95 electrons, and dxy + dx²−y² − (dxz + dyz)/2 − dz² is 0.00, with z along the axis of Vzz. These counts move charge from anions to cations, so they compare only between sites with like neighbours, and to about 0.03 electron. A positive imbalance makes Vzz more positive, but uneven p orbitals, which aren't counted, often outweigh it.", "The isomer shift is against Ir metal, from the density at the nucleus by a straight line that is fitted to the measured shifts of 7 sites. So few sites make the known error itself unsure, and five of them are complex ions, which we calculated in salts of our own choice."]}, "run_times": {"this_property": ["r²SCAN single point with electric field gradients (5 atoms, 3,888 k-points): 2.4 min on 4 vCPUs (Intel Xeon).", "r²SCAN single point with electric field gradients on a coarser k-mesh as a check (5 atoms, 1,600 k-points): 33 s on 4 vCPUs (Intel Xeon).", "r²SCAN single point (5 atoms, 864 k-points): 22 s on 4 vCPUs (Intel Xeon).", "Together these used 13 vCPU-minutes."]}}